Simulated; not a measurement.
{"formula": "GaAl2As3", "space_group": "Cc", "property": "point defect", "of": {"defect": "As on Al's site", "site": ["Al", "4a", 0.4993, 0.0834, 0.4999]}, "method": {"name": "r²SCAN supercell at one k-point, searched from several starting structures in PBEsol, corrected for its size, and set against HSE06's band edges", "program": "VASP 6.6.1, with our DFT code for the band edges and the permittivity, and pydefect 0.10.1 for the correction", "known_error": "This sort of defect wasn't checked systematically, but donors' levels deeper than 0.1 eV were 0.4 eV from measured ones on average, and anion vacancies' 0.6 eV; formation energies were 0.5 eV off for Schottky and Frenkel pairs, nearly all in halides, and a like calculation of neutral oxygen vacancies was 0.8 eV off."}, "notes": ["The remaining notes are on the crystal's structure and ground state.", "The gap in r²SCAN is typically 20 to 30% too narrow, by our tests."], "caution": "Some of these results are doubtful; see the notes after them.", "structure": {"cell": {"a": 6.948, "b": 12.043, "c": 6.948, "beta": 109.41}, "sites": [["Ga", "4a", 0, 0.0831, 0], ["Al", "4a", 0.0001, 0.2499, 0.4999], ["Al", "4a", 0.4993, 0.0834, 0.4999], ["As", "4a", 0.3745, 0.4166, 0.1248], ["As", "4a", 0.3749, 0.2501, 0.6251], ["As", "4a", 0.3752, 0.0834, 0.125]], "relaxed_in": "r²SCAN", "starting_structure": "a calculated one from the Alexandria database"}, "values": {"host_band_gap_eV": 2.08, "stable_charges": [2, 1, 0, -1], "transition_levels": [{"charges": "+2/+1", "above_valence_band_eV": 0.61, "below_conduction_band_eV": 1.47}, {"charges": "+1/0", "above_valence_band_eV": 1.05, "below_conduction_band_eV": 1.03}, {"charges": "0/-1", "above_valence_band_eV": 2.0, "below_conduction_band_eV": 0.07}], "formation_energy_with_fermi_level_at_valence_band_top_eV": {"+2": 0.04, "+1": 0.64, "0": 1.69, "-1": 3.7, "-2": 5.87, "-3": 8.42}, "formation_energy_with_fermi_level_in_mid_gap_eV": 1.68, "growth_for_these_energies": {"favours_the_defect": "most", "chemical_potentials_from_elements_at_0_K_eV": {"As": 0.0, "Al": -1.25}, "in_equilibrium_with": ["elemental As", "solid AlAs from the Materials Project"]}, "opposite_growth": {"chemical_potentials_from_elements_at_0_K_eV": {"As": -0.91, "Al": -0.34}, "in_equilibrium_with": ["elemental Ga", "solid AlAs from the Materials Project", "solid GaAs from the Materials Project"], "adds_to_formation_energy_eV": 1.81}, "unpaired_electrons": {"+2": 0, "+1": 1, "0": 0, "-1": 1}, "capture_of_a_carrier": {"charge_before": 0, "captures": "hole", "zero_phonon_line_eV": 1.05, "relaxation_energy_eV": 0.13, "mean_phonon_energy_meV": 28, "huang_rhys_factor": 4.7, "classical_barrier_to_nonradiative_capture_eV": 1.57, "emission_peak_if_radiative_eV": 0.91, "emission_width_at_300_K_eV": 0.2}}, "ground_state": {"method": "r²SCAN", "program": "our DFT code", "energy_above_hull_meV_per_atom": 3, "magnetic_order": "none"}, "notes_on_the_results": {"notes": ["Charges from +2 to −4 were calculated, in a supercell of 48 atoms whose images lie 10.6 Å apart. There, at one mean-value k-point, away from Γ, VASP relaxed 30 defect structures with PBEsol, and then, with r²SCAN, the best at each charge that the defect held. A relaxation stops, often at its first step in the second functional, once it is predicted to gain under 4 meV more in the first or 8 meV in the second, and that gain is counted. One that runs out of steps may have up to 50 meV left. The size correction (after Kumagai and Oba) uses a static permittivity of 11.2. Of two sites it is on the one that is lowest at a charge of +2, by 0.01 eV in PBEsol. Its other charges were started only there, and on another site its levels may differ.", "Aligned by the mean electrostatic potential, HSE06's valence-band top lies 0.21 eV below r²SCAN's, and its conduction-band bottom 0.08 eV above r²SCAN's, whose gap is 1.79 eV with the supercell's settings. Unless it is said below, a deep level stays put while those edges move, so its depth changes by that edge's shift.", "At a charge of +2, it has 4 As at 2.49 Å, where Al had 4 As at 2.46 Å. At a charge of +1, with one unpaired electron and 81% of the atoms' spin on five As, it has 4 As at 2.55 Å, where Al had 4 As at 2.46 Å. At a charge of 0, it has 4 As at 2.57 to 2.61 Å, where Al had 4 As at 2.46 Å. At a charge of −1, with one unpaired electron and 42% of the atoms' spin on one As, it has 3 As at 2.54 Å, where Al had 4 As at 2.46 Å (of which 1 As is now 3.24 Å away), and lies 1.0 Å off the site.", "These energies put the crystal 3 meV per atom above its competing phases of other formulas, which is within the functional's error, so it is taken as level with them, which narrows the chemical potentials' range or fixes them.", "At a charge of 0 the defect can capture a hole from the valence-band top, which frees 1.05 eV. The atoms then move, by 2.0 amu^½ Å in mass-weighted distance, and give 0.13 eV to phonons, so the emission peaks at 0.91 eV. Of that relaxation, 0.03 eV is the correction for the cell's size, mostly for the ions' polarisation beyond it. The motion and its forces are only those within the cell. By the forces that set off that motion, the phonons' mean energy is 28 meV, and so the Huang–Rhys factor is 4.7. That makes the band 0.14 eV wide at half its height in the cold, and 0.20 eV at 300 K. The two states' parabolas cross 1.6 eV up, which is the classical barrier to capture without light. Any error in HSE06's gap passes into these energies. Stiff modes rule the phonons' mean energy, so the Huang–Rhys factor is a lower bound. In our tests in GaN, this method's emission peaks were 0.15 to 0.9 eV too low.", "With the Fermi level at the valence-band top, the formation energy is 11.07 eV at a charge of −4. By these runs that charge is never stable, and in a larger cell the defect may not keep it.", "At a charge of −2 and −3, where it isn't stable, the last carriers may be the band's own, which only so small a cell holds near the defect. The level (0/−1) lies inside r²SCAN's own conduction band, and would leave the gap if it moved with that edge to HSE06's. The level (0/−1) lies so near the conduction-band bottom that the charge −1 may not be stable. Only the nearest neighbours are listed, so longer bonds may be left out."]}, "run_times": {"this_property": ["Our DFT code, r²SCAN single point (12 atoms, 36 k-points): 12 s on 4 vCPUs (AMD EPYC).", "Our DFT code, HSE06 single point with band energies (12 atoms, 36 k-points, bands at 1 k-point): 69 s on 16 vCPUs (AMD EPYC).", "Our DFT code, r²SCAN single point with band energies (12 atoms, 80 k-points, bands at 4 k-points): 15 s on 4 vCPUs (AMD EPYC).", "Our DFT code, r²SCAN DFPT Γ-point phonons, permittivity and Born charges with their ground state (12 atoms, 4×4×4 k-mesh, 6×6×6 k-mesh for the density and further k-points of its own for the field's response): 83 s on 16 vCPUs (AMD EPYC).", "pydefect, finite-size charge corrections, 33 runs: 2 to 3 s each on 4 vCPUs, summing to 72 s.", "Its runs, timed or not, include those on the perfect crystal, and any on an element, but not those behind its hull of competing phases."]}}